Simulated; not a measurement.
{"formula": "Ca2SiF8", "space_group": "C2/m", "property": "lattice thermal conductivity", "of": {"temperature_K": 300}, "method": {"name": "the phonons' Boltzmann equation with three-phonon, four-phonon and isotope scattering, and wave-like tunnelling between branches, on forces from r²SCAN", "program": "The DFT code, and phono3py 4.13, with our own scripts for the force constants, the four-phonon rates and the isotopes' scattering", "known_error": "In our test of r²SCAN near 300 K on 44 crystals that are bonded in three dimensions, it lay typically 13% above single crystals' measured values and 50% above polycrystals', and one in ten was off by a factor of 2. Our first tests had four-phonon rates from the quartic constants alone. With this record's method, on r²SCAN's or r²SCAN+rVV10's forces from the DFT code, 68 crystals' conductivities near 300 K lay a median of 12% above their measured values, and missed them by a factor of 1.3 on average. Most of those have no molecular ion."}, "notes": ["The crystal is taken as perfectly ordered, and any mixing of its elements on one kind of site, as in a solid solution, would usually lower the conductivity, and greatly if their masses differ widely.", "The conductivity is a mean over directions, for the perfect lattice as it is at 0 K, whether or not that survives to this temperature.", "The force constants were fitted to the forces in 128 randomly displaced supercells, with Born charges found by perturbation theory with r²SCAN.", "The strongest bonds set the cubic forces' share, which says little of a loosely held atom.", "The carriers' medians are weighted by the heat that each mode carries, and that of the free path needn't be the product of the other two. These medians follow whichever modes still carry the heat, so more scattering can raise them.", "Branches are counted from the lowest at each wavevector.", "The phonons' mesh has 770 wavevectors, and a listed mode's share of the heat is that of all its equivalent wavevectors together. The modes nearest Γ also stand for the longer waves that the mesh misses, so their shares, and those of the lowest frequencies, depend on the mesh.", "Tunnelling between branches is in the conductivity, and is left out of the shares of the heat and of the medians.", "An element's sites are numbered in the order in which the structure lists them.", "Wavevectors q are in the reciprocal axes of the conventional cell.", "The remaining notes are on the crystal's structure and ground state.", "The gap of a halide in r²SCAN is typically 25 to 35% too narrow, by our tests."], "caution": "Some of these results are doubtful; see the notes after them.", "structure": {"cell": {"a": 9.183, "b": 7.021, "c": 4.434, "beta": 109.47}, "sites": [["Ca", "4i", 0.3373, 0, 0.6474], ["Si", "2a", 0, 0, 0], ["F", "4i", 0.1127, 0, 0.7777], ["F", "4i", 0.4059, 0, 0.1948], ["F", "8j", 0.1168, 0.1705, 0.2411]], "relaxed_in": "r²SCAN", "starting_structure": "a calculated one from the Alexandria database"}, "values": {"conductivity_W_per_m_K": 4.1, "conductivity_by_axis_W_per_m_K": {"a": 3.7, "b": 3.5, "c": 5.2}, "isotopically_pure_conductivity_W_per_m_K": 4.2, "conductivity_in_100_nm_grains_W_per_m_K": 3.5, "conductivity_by_axis_within_one_100_nm_grain_W_per_m_K": {"a": 3.2, "b": 3.0, "c": 4.6}, "frequency_below_which_heat_is_carried_in_100_nm_grains_cm-1": {"50%": 93, "90%": 262}, "percent_of_heat_by_the_lowest_three_branches_in_100_nm_grains": 63, "lattice_thermal_diffusivity_mm2_per_s": 1.5, "isochoric_heat_capacity_MJ_per_m3_K": 2.67, "heat_carriers": {"median_free_path_nm": 7.4, "median_speed_km_per_s": 3.1, "median_lifetime_ps": 2.1, "percent_of_heat_capacity_that_carries_half_the_heat": 2.6}, "frequency_below_which_heat_is_carried_cm-1": {"50%": 79, "90%": 242}, "percent_of_heat_by_frequency_cm-1": {"0 to 50": 29, "50 to 100": 31, "100 to 150": 20, "150 to 200": 7, "200 to 250": 3, "250 to 300": 2, "300 to 350": 1, "350 to 400": 2, "over 400": 4}, "percent_of_heat_by_branch": {"1": 32, "2": 26, "3": 11, "4": 6, "5": 2, "6": 3, "7 to 33": 20}, "modes_that_carry_the_most_heat": [{"branch": 1, "at": "q = (0, 0, 1/11)", "equivalent_wavevectors": 2, "frequency_cm-1": 19, "speed_km_per_s": 3.1, "lifetime_ps": 64, "percent_of_heat": 2.4}, {"branch": 2, "at": "q = (0, 1/7, 0)", "equivalent_wavevectors": 2, "frequency_cm-1": 21, "speed_km_per_s": 3.1, "lifetime_ps": 54, "percent_of_heat": 1.9}, {"branch": 1, "at": "q = (1/5, 0, 0)", "equivalent_wavevectors": 2, "frequency_cm-1": 19, "speed_km_per_s": 3.0, "lifetime_ps": 46, "percent_of_heat": 1.8}, {"branch": 2, "at": "q = (1/5, 1/7, −1/11)", "equivalent_wavevectors": 4, "frequency_cm-1": 45, "speed_km_per_s": 6.2, "lifetime_ps": 6.0, "percent_of_heat": 1.6}, {"branch": 2, "at": "q = (1/5, 0, 0)", "equivalent_wavevectors": 2, "frequency_cm-1": 32, "speed_km_per_s": 4.1, "lifetime_ps": 16, "percent_of_heat": 1.1}, {"branch": 2, "at": "q = (0, 0, 1/11)", "equivalent_wavevectors": 2, "frequency_cm-1": 30, "speed_km_per_s": 4.2, "lifetime_ps": 16, "percent_of_heat": 1.1}, {"branch": 2, "at": "q = (1/5, 0, −1/11)", "equivalent_wavevectors": 2, "frequency_cm-1": 34, "speed_km_per_s": 3.9, "lifetime_ps": 17, "percent_of_heat": 1.1}, {"branch": 1, "at": "q = (1/5, 1/7, −1/11)", "equivalent_wavevectors": 4, "frequency_cm-1": 40, "speed_km_per_s": 3.7, "lifetime_ps": 11, "percent_of_heat": 1.0}], "heat_capacity_weighted_anharmonic_linewidth_percent_of_frequency": 2.6, "cubic_forces_at_classical_thermal_displacements_percent_of_harmonic": 15, "four_phonon_percent_of_heat_carrying_phonons_scattering": 13, "tunnelling_percent_of_conductivity": 9}, "ground_state": {"method": "r²SCAN", "program": "dft", "energy_above_hull_meV_per_atom": 16, "magnetic_order": "none"}, "notes_on_the_results": {"notes": ["The isotopes' scattering is by Tamura's formula, with each atom's density of modes from our own sum over 30,303 wavevectors, in place of phono3py's widths.", "The four-phonon rates are our own sum of the golden rule. Beside the quartic constants, their amplitude has the cubic ones in second order, which cancel much of the quartic term where stiff bonds swing.", "Resonances, which the three-phonon rates already count, are subtracted from the four-phonon ones, and a rate that then falls below zero is set to zero.", "The conductivity would be 20% higher without four-phonon scattering, and 4% lower in the relaxation-time approximation.", "Our own correction for the longest sound waves, which phono3py's mesh samples poorly, gives 8% of the conductivity.", "The grains' walls are taken to scatter every phonon. The conductivity in grains includes 0.36 W/(m K) of tunnelling, which was calculated again with the walls' scattering added to the modes' widths. The values by axis within one grain include tunnelling.", "Tunnelling isn't calculated again for the mean values without four-phonon scattering and with one isotope of each element, but is held at 0.36 W/(m K).", "By the fitted force constants, the lowest optical mode at Γ is 99 cm⁻¹, with 99% of its kinetic energy on F (36% on F3 and 32% on F2); and the lowest mode of the waves that double the cell, at q = (0, 0, 1/2), is 10 cm⁻¹, with 100% of its kinetic energy on F (50% on F1 and 45% on F3). Under 40 cm⁻¹ the fit can be off by tens of cm⁻¹, and can hide a weak instability. A mode can be low because its atoms are heavy, so these shares needn't show which atom is held most loosely.", "In its harmonic spectrum, by frozen waves, a mode at Γ or on the zone's boundary is too soft, beside the calculation's noise, to be sure of its frequency or that it's real."]}, "run_times": {"this_property": ["Drawing of randomly displaced supercells: 2 s on 4 vCPUs (AMD EPYC).", "r²SCAN single point, 90 runs: from 11 s (33 atoms, 6 k-points) to 35 s (55 atoms, 6 k-points) on 4 vCPUs (Intel Xeon), summing to 34 min.", "r²SCAN single point, 42 runs: from 4 s (44 atoms, 12 k-points) to 18 s (55 atoms, 2×2×2 k-mesh) on 16 vCPUs, summing to 6.0 min.", "r²SCAN DFPT permittivity and Born charges with their ground state (11 atoms, 75 k-points, further k-points of its own for the field's response): 10 s on 16 vCPUs (Intel Xeon).", "phono3py and our own script, phonon Boltzmann transport with three-phonon scattering and randomly sampled four-phonon processes, after a fit of force constants to given forces (11 atoms, 770 three-phonon q-points): 11 min on 16 vCPUs (AMD EPYC).", "Together these used 6.9 vCPU-hours."]}}